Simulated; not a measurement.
{"formula": "CuInCr4Se8", "space_group": "F-43m", "property": "thermal expansion", "method": {"name": "the quasi-harmonic approximation to first order (Grüneisen's relation), by finite displacements in r²SCAN", "program": "The DFT code for the forces and stresses, with our own scripts for the phonons and their sums", "known_error": "In our test of r²SCAN on 31 insulators without moments, mostly simple and all bonded in three dimensions, the mean coefficient near 300 K was typically 9% from the measured one, and nine in ten were within 20%."}, "notes": ["The phonons are frozen waves at one special wavevector, in a supercell of 28 atoms, with the crystal pulled and pushed by up to 0.8%.", "The modes and the stiffness are kept as at 0 K, so above 300 K a real crystal's coefficient usually rises further than these do.", "The full quasi-harmonic approximation, which lets the crystal soften as it swells and here, as a simplification, takes each frequency as a straight line in the strain, is no surer than the first order.", "In our test, a finer set of wavevectors typically moved the Grüneisen parameter of a group of modes by under 0.1, but by up to 0.4, and its mean frequency by up to 6%.", "The listed modes are at the volume of 0 K, and their Grüneisen parameters are for pressure from all sides. A single mode's is less sure than a group's, above all at a low frequency.", "Left out are defects, melting and other changes of phase, and any anharmonicity beyond the modes' shift with strain.", "The spins are held in their order of 0 K at every temperature, so the change of volume as that order is lost, as in Invar, is left out too, as is their heat capacity.", "A mean coefficient is over the directions, and at one temperature unless a range is named. The bulk moduli are Reuss's bound. Those at 0 and 300 K are the static lattice's at those temperatures' volumes, so they have only the softening that comes from swelling. The modes are grouped by frequency, and their Grüneisen parameters are weighted by heat capacity. Those, the thermal pressures and any compliances are at the volume of 0 K with zero-point motion, and the mean coefficient is the thermal pressure over three times the modulus there.", "The remaining notes are on the crystal's structure and ground state.", "r²SCAN can choose the wrong magnetic order, or give one to a crystal that really has none."], "caution": "The crystal's structure or ground state is in some doubt; see the notes after the results.", "structure": {"cell": {"a": 10.637}, "sites": [["Cu", "4a", 0, 0, 0], ["In", "4c", 0.25, 0.25, 0.25], ["Cr", "16e", 0.6295, 0.6295, 0.6295], ["Se", "16e", 0.3892, 0.3892, 0.3892], ["Se", "16e", 0.8667, 0.8667, 0.8667]], "relaxed_in": "r²SCAN", "starting_structure": "a calculated one from the Materials Project"}, "values": {"mean_linear_expansion_at_300_K_1e-6_per_K": 9.8, "mean_linear_expansion_by_temperature_1e-6_per_K": {"100 K": 5.9, "200 K": 9.0, "300 K": 9.8, "400 K": 10.1, "500 K": 10.3, "700 K": 10.4, "1000 K": 10.5, "1300 K": 10.5}, "mean_linear_expansion_from_300_to_1000_K_1e-6_per_K": 10.3, "fully_quasi_harmonic_expansion_at_300_K_1e-6_per_K": 10.3, "mean_gruneisen_parameter_at_300_K": 1.21, "mean_frequency_by_third_of_the_modes_cm-1": {"lowest": 94, "middle": 168, "highest": 253}, "gruneisen_parameter_by_third_of_the_modes": {"lowest": 0.7, "middle": 1.5, "highest": 1.5}, "part_of_mean_expansion_by_third_of_the_modes_1e-6_per_K": {"lowest": 2.0, "middle": 4.0, "highest": 3.8}, "thermal_pressure_at_300_K_MPa_per_K": 2.2, "zero_point_swelling_percent_of_volume": 0.44, "volume_at_300_K_Å3_per_atom": 21.71, "density_at_300_K_g_per_cm3": 5.56, "static_bulk_modulus_GPa": 76, "bulk_modulus_at_0_K_GPa": 74, "bulk_modulus_at_300_K_GPa": 72, "heat_capacity_at_constant_pressure_at_300_K_J_per_K_mol_atoms": 23.7, "specific_heat_at_300_K_J_per_g_K": 0.325, "calculated_wavevectors": [{"at": "L", "modes_as_cm-1_and_gruneisen_parameter": [[50, -0.2], [50, -0.2], [69, 0.3], [69, 0.3], [87, -0.4], [90, 1.0], [90, 1.0], [96, 1.2], [102, 1.5], [117, 1.7], [122, 1.1], [125, 0.7], [125, 0.7], [125, 1.4], [125, 1.4], [148, 1.2], [148, 1.2], [148, 1.2], [151, 0.8], [151, 0.8], [164, 1.6], [164, 1.6], [172, 1.74], [176, 2.0], [176, 2.0], [202, 1.81], [206, 1.65], [222, 1.62], [222, 1.62], [231, 1.49], [232, 1.66], [232, 1.66], [246, 1.52], [246, 1.52], [248, 1.63], [255, 1.39], [255, 1.39], [266, 1.45], [266, 1.45], [269, 1.46], [284, 1.33], [289, 1.23]]}]}, "ground_state": {"method": "r²SCAN", "program": "dft", "energy_above_hull_meV_per_atom": 0, "magnetic_order": "ferromagnetic"}, "notes_on_the_results": {"notes": ["The wavevectors were chosen by the learned potential PET-OMat, which gives 11.8 × 10⁻⁶/K for the mean coefficient at 300 K, on a structure that the potential relaxed and DFT didn't. In our tests such a set typically missed a denser one's mean coefficient by 1%, and one time in ten by 4%.", "Modes with a negative Grüneisen parameter cancel 2% of what the rest adds to the mean coefficient.", "In DFT the crystal has no imaginary mode at the wavevectors that were calculated for these numbers, near the volume that zero-point motion gives it. The electrons are smeared by 0.25 eV, which can hide an instability that comes from states near the Fermi level. The crystal is stable throughout the zone in the learned potential PET-OMat, on a structure that the potential relaxed and DFT didn't.", "A separate calculation of its harmonic spectrum, by frozen waves, found no imaginary mode at its own wavevectors.", "The remaining notes are on the crystal's structure and ground state.", "The gap depends on the magnetic order: on the k-points of the final runs in r²SCAN, an order with opposed spins at +7.5 meV per Cr has a gap about 0.6 eV wider than the given order's.", "Calculated moments can open a gap as narrow as this crystal's in one that is really a metal, as r²SCAN's do in TaSe₂, though a real gap may also be wider."]}, "run_times": {"this_property": ["The learned potential PET-OMat, relaxation, and quasi-harmonic phonons in supercells (14-atom unit cell): 67 s on 4 vCPUs (AMD EPYC).", "r²SCAN single point, 12 runs (14 atoms, 5×5×5 k-mesh, spin-polarised): 44 to 88 s each on 4 vCPUs, summing to 12 min.", "r²SCAN single point, 22 runs (28 atoms, 60 k-points, spin-polarised): 46 s to 4.5 min each on 16 vCPUs, summing to 49 min.", "Together these used 14 vCPU-hours."]}}